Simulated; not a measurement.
{"formula": "Pb2UTeO8", "space_group": "P2_1/c", "property": "relaxed structure and formation energy", "method": {"name": "r²SCAN", "program": "dft", "known_error": "On compounds of Pa to Cm in our tests, with or without rVV10, it missed over 50 measured formation enthalpies by 0.07 to 0.08 eV per atom and 147 volumes by 2.2% on average."}, "notes": ["A learned potential took the relaxation's first steps, and DFT finished it. No distortion of lower symmetry was looked for, except any that an order of spins or orbitals brings, so the crystal may be unstable against one.", "The values with spin–orbit coupling rest on a further run, with no atom moved. All the others leave it out. With Pa to Cm we haven't tested the coupling's effect on the formation energy against measurement, and it can differ much between functionals and between programs.", "The hull is built from a list of measured and predicted phases of these elements, in the same method. Most of those were relaxed by a learned potential and then loosely by DFT, which in a few left the potential's cell as it was.", "In our tests the cohesive energies of Th to Cm missed by up to 1 eV per atom.", "Without spin–orbit coupling, which lowers free atoms of Tl, Pb, Bi and Po, the cohesive energy is too high.", "A label such as O1 counts that element's sites, in the structure's order.", "The formation energy is relative to fcc Pb, α-U, trigonal Te and O₂ molecules.", "Our list of phases has no other structure of this formula, so none was compared.", "Uranium has no stable isotope, so this crystal is radioactive.", "Where empty 5f levels set the gap, that in r²SCAN can be far narrower than a hybrid functional's, and we haven't tested it against measurement.", "With spin–orbit coupling a gap in r²SCAN is usually too narrow, so it needn't be nearer the real one than the gap without."], "structure": {"cell": {"a": 5.769, "b": 7.809, "c": 7.965, "beta": 90.81}, "sites": [["Pb", "4e", 0.4951, 0.1657, 0.6856], ["U", "2a", 0, 0, 0], ["Te", "2c", 0, 0, 0.5], ["O", "4e", 0.1097, 0.0274, 0.7317], ["O", "4e", 0.1296, 0.7304, 0.9961], ["O", "4e", 0.2949, 0.0662, 0.0659], ["O", "4e", 0.297, 0.0826, 0.4344]], "relaxed_in": "r²SCAN", "before_relaxation": {"source": "a measured one from the Crystallography Open Database", "space_group": "P2_1/c", "cell": {"a": 5.742, "b": 7.789, "c": 7.928, "beta": 90.7}, "sites": [["Pb", "4e", 0.4979, 0.1648, 0.6865], ["U", "2a", 0, 0, 0], ["Te", "2c", 0, 0, 0.5], ["O", "4e", 0.1117, 0.0273, 0.7316], ["O", "4e", 0.1315, 0.7299, 0.9969], ["O", "4e", 0.2959, 0.0648, 0.0644], ["O", "4e", 0.2983, 0.0835, 0.4331]]}}, "values": {"formation_energy_eV_per_atom": -1.969, "energy_above_hull_meV_per_atom": 0, "cohesive_energy_eV_per_atom": 4.98, "band_gap_eV": 2.04, "gap_is_direct": true, "least_direct_gap_eV": 2.04, "density_g_per_cm3": 8.41, "volume_Å3_per_atom": 14.95, "magnetic_order": "none", "formation_energy_with_spin_orbit_eV_per_atom": -1.923, "band_gap_with_spin_orbit_eV": 1.88, "least_direct_gap_with_spin_orbit_eV": 1.89, "dimensions_of_bonding": 3, "is_polar": false, "nearest_neighbours_Å": {"U–O": 1.85, "Te–O": 1.91, "Pb–O": 2.38}, "neighbours": {"Pb": "6 O at 2.38 to 2.93 Å [1 more O at 3.03 Å]", "U": "6 O (2 at 1.85, 2 at 2.23 and 2 at 2.25 Å, the nearest two 180° apart) [UO₆ octahedron, uneven bonds]", "Te": "6 O (2 at 1.91 and 4 at 1.95 Å) [TeO₆ octahedron, angles 87 to 93°]", "O1 and O2": "1 Te at 1.95 Å, 1 U at 2.23 to 2.25 Å and 1 Pb at 2.50 to 2.67 Å", "O3": "1 U at 1.85 Å and 2 Pb at 2.57 and 2.93 Å", "O4": "1 Te at 1.91 Å and 2 Pb at 2.38 and 2.48 Å"}, "shortest_distances_of_other_pairs_Å": {"Pb–Pb": 3.93}, "lowest_mixture_of_other_formulas": [{"formula": "Pb8U3Te5O32", "space_group": "P-1", "share_of_atoms": 0.8, "formation_energy_eV_per_atom": -1.764, "structure_is_from": "the Materials Project"}, {"formula": "PbUO4", "space_group": "Pbcm", "share_of_atoms": 0.2, "formation_energy_eV_per_atom": -2.671, "structure_is_from": "the Materials Project"}], "energy_above_that_mixture_meV_per_atom": -23}, "measured": ["Measured at an unlisted temperature: a = 5.742 Å, b = 7.789 Å, c = 7.928 Å and β = 90.70° (Ling et al., Journal of Solid State Chemistry, 2010; COD 1563340). The relaxed volume is 1.2% larger. In the measured cell, the relaxed fractional coordinates put every atom within 0.02 Å of its measured place.", "Measured: volume 14.77 Å³/atom (296 K, diffraction)."], "notes_on_the_results": {"notes": ["Through its 6 O, Pb shares edges with 1 Pb and 2 Te, and corners with 2 Pb (Pb–O–Pb 94°) and 4 U. Through its 6 O, U shares corners with 8 Pb and 4 Te. Through its 6 O, Te shares edges with 4 Pb, and corners with 4 U.", "The relaxed crystal is itself among the listed phases, one from the Materials Project, and the Materials Project or the COD lists a sample in its space group.", "No moments survive from a start with parallel spins.", "The band gap is direct, at Γ."]}, "run_times": {"relaxation_and_ground_state": ["The learned potential PET-OMat, first guess at the structure, which DFT may not use (24 atoms): 8 s on 4 vCPUs (AMD EPYC).", "r²SCAN single point, 2 runs (24 atoms): 20 s (16 k-points) and 61 s (24 k-points, spin-polarised) on 4 vCPUs (AMD EPYC).", "r²SCAN single point (24 atoms, 112 k-points): 19 s on 16 vCPUs (AMD EPYC).", "r²SCAN relaxation (24 atoms, 24 k-points, 8 steps): 38 s on 16 vCPUs (AMD EPYC).", "r²SCAN single point with band energies (24 atoms, 24 k-points, bands at 76 k-points): 21 s on 16 vCPUs (AMD EPYC).", "r²SCAN single point with band energies (24 atoms, 24 k-points, bands at 5 k-points): 24 s on 4 vCPUs (AMD EPYC).", "r²SCAN+SOC single point with band energies, 2 runs (24 atoms, 16 k-points): 1.8 min (bands at 13 k-points) and 14 min (with a search for the band edges over many further k-points) on 16 vCPUs (AMD EPYC).", "Together these used 4.8 vCPU-hours."]}}